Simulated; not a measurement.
{"material": "A free film of antipolar orthorhombic (Pbca) ZrO2 with (001) faces, 6 layers of cations thick, at its crystal's own lattice, bare, doped with 1 × (1 La for Zr and 1 interstitial H) in the cell", "series": ["A free film of ZrO2, 6 layers of cations thick, with 4 in each, at its crystal's own lattice, doped with 1 × (1 La for Zr and 1 interstitial H) in the cell. What changes is the phase and its face.", "A free film of a compound in the phase antipolar orthorhombic (Pbca) with (001) faces, 6 layers of cations thick, at its crystal's own lattice, bare, doped with 1 × (1 La for the host's cation and 1 interstitial H) in the cell. What changes is the compound.", "A free film of antipolar orthorhombic (Pbca) ZrO2 with (001) faces, 6 layers of cations thick, at its crystal's own lattice, bare, doped with 1 × (a dopant's neutral group) in the cell. What changes is the dopant."], "method": "Plane-wave PAW DFT in VASP 6.6.1, with static nuclei and a 600 eV cutoff, on a neutral periodic film of Zr23LaO48H with 14 Å of vacuum and a dipole correction. It was cut from the crystal's r²SCAN+rVV10 structure (indexed on a cell of 10.068, 5.263 and 5.085 Å at 90.0°, 90.0° and 90.0°), with a face of 5.263 × 10.068 Å at 90.0°. Energies are on a 2×1 k-mesh that is shifted off Γ. Levels are on a 2×2 one with Γ, which can miss a band's edge, and so are HSE06's energies, as differences from r²SCAN+rVV10's. One-shot HSE06 is HSE06's energy and levels on r²SCAN+rVV10's orbitals, without self-consistency. There is no vibrational energy, substrate or electrode. The cell has 24 cation sites, 4 in each layer, so the dopants aren't dilute. At each depth the learned potential PET-MAD, with an electrostatic term of ours, searched their sites and surroundings, from the undoped film's r²SCAN+rVV10 structure. Both faces are grooved, as each outer plane has only half of its cations, in ridges. The layers here are equal groups of cations in order of height, so the top one is the ridge and half of the plane under it, and the second has the rest of that plane and half of the next. The middle has that one's other half, so a dopant there can lie as near a face as one in the second layer. Depths count from halfway up the ridge. The dopants stay in the named layers of cations, or for an anion beside them, and anything that only balances their charge may lie about a layer further. The middle is only 2 layers under a face's, so it isn't the bulk. It is both central layers, which dopants may share, so the sign of the vacuum's step there can depend on which the search took. r²SCAN+rVV10 relaxed the lowest few, with every atom free and steps from PET-MAD, and the other functionals' values are single points on the lowest that keeps the phase, or failing that the lowest. For the solution energy the undoped film takes up 1 cation of hexagonal La2O3 and 0.5 H2O and gives off 1 cation of monoclinic ZrO2, with molecules as free ones at 0 K. By our own mark, a doped film keeps its phase if the bonds of the half of its cations that lie furthest from the dopants are, as vectors, within 0.16 Å of the undoped film's on average.", "known_errors": ["r²SCAN+rVV10's segregation energies, against 4 estimated from annealed surfaces (Y in ZrO2 and Al2O3, Ca in MgO and Mg in Al2O3): 143% off on average (our mark is 50%), and 3 are too large in size; 4 of 4 have the right sign. This missed our marks. Their trends across dopants, and the solution energies, are unchecked.", "The crystals' ionisation energies in HSE06, one-shot or self-consistent, against 9 from photoemission on oxides and GaN: 7% off on average (our mark is 10%), and 3 are too large in size; the changes between them are 71% off (mark 50%), and 24 of 27 go the right way. This missed our marks.", "A search with twice the effort, from another seed, found a lower form, by over 0.05 eV a cell, in 3 of 35 of the dopants' depths that keep their phase. The largest gain was 1.05 eV a cell, or 70% of their mean solution energy.", "In PBEsol, Quantum ESPRESSO's energies for each area differ from VASP's by 1.1% on average, in 82 of our bare films.", "On average over the 319 of our bare ZrO2 films that had both, one-shot HSE06 differs from self-consistent HSE06 by 0.2% in the energy for each area, +0.05 eV (+0.6%) in the ionisation energy and +0.12 eV (+2.4%) in the gap.", "A dopant's own empty level may be further off. One-shot gaps are wider than self-consistent ones by 10% in TiO2, 32% in CeO2, and within 5% of them in our other compounds that had both.", "A doped film often has several nearly tied forms, and which is lowest can change the vacuum's step by 1 eV, or as much as its whole size."], "doubts": ["Some of these results are doubtful; see the notes after them."], "thickness_at_the_crystal's_density_nm": 1.53, "segregation_energy_eV_per_La": {"about": "The film's energy with the dopants there, over that with them in its middle.", "in the top layer": {"r²SCAN+rVV10": -2.279, "r²SCAN": -2.284, "PBEsol": -1.927, "LDA": -1.834, "one-shot HSE06": -2.2, "methods_agree_on_the_sign": "yes"}, "in the second layer": {"r²SCAN+rVV10": -0.785, "r²SCAN": -0.756, "PBEsol": -0.451, "LDA": -0.334, "one-shot HSE06": -0.699, "methods_agree_on_the_sign": "yes"}}, "about_the_edges": "Against the vacuum beside each face. The film's own edges are its last filled and first empty levels, wherever in the film they lie.", "the_undoped_film's_own_edges_eV": {"r²SCAN+rVV10": {"top": {"ionisation_energy": 7.11, "electron_affinity": 3.35}, "bottom": {"ionisation_energy": 7.11, "electron_affinity": 3.35}, "gap": 3.77}, "one-shot HSE06": {"top": {"ionisation_energy": 7.86, "electron_affinity": 2.93}, "bottom": {"ionisation_energy": 7.86, "electron_affinity": 2.93}, "gap": 4.94}}, "about_the_sites": "Coordinations are Hoppe's effective ones, with their weighted bond lengths, and charges are Bader's.", "with_the_dopants": {"in the top layer": {"search": "PET-MAD relaxed 573 starts, of which 0 left the phase, and r²SCAN+rVV10 relaxed 3. Of PET-MAD's starts, 1 came from the forms that like dopants or hosts take. The others ended +0.00 and +0.07 eV from this one.", "r²SCAN+rVV10_change_in_the_bonds_far_from_them_A": 0.0, "that_change_in_each_layer_from_the_top_A": [0.23, 0.06, 0.02, 0.01, 0.0, 0.0], "solution_energy_eV_per_La": {"r²SCAN+rVV10": -2.077, "r²SCAN": -1.992, "PBEsol": -1.837, "LDA": -2.093, "one-shot HSE06": -1.917, "methods_agree_on_the_sign": "yes"}, "change_from_the_undoped_film_in_the_top's_vacuum_over_the_bottom's_eV": {"r²SCAN+rVV10": -1.24, "r²SCAN": -1.24, "PBEsol": -1.17, "LDA": -1.18}, "the_film's_own_edges_eV": {"r²SCAN+rVV10": {"top": {"ionisation_energy": 5.87, "electron_affinity": 2.1}, "bottom": {"ionisation_energy": 7.11, "electron_affinity": 3.34}, "gap": 3.78}, "one-shot HSE06": {"top": {"ionisation_energy": 6.62, "electron_affinity": 1.67}, "bottom": {"ionisation_energy": 7.86, "electron_affinity": 2.91}, "gap": 4.95}}, "r²SCAN+rVV10_sites": [{"what": "La", "depth_under_the_top_layer_A": -1.46, "coordination": 5.6, "bond_A": 2.42, "bader_charge_e": 2.17}, {"what": "H", "depth_under_the_top_layer_A": -1.99, "distances_to_those_before_A": [3.1]}]}, "in the second layer": {"search": "PET-MAD relaxed 671 starts, of which 0 left the phase, and r²SCAN+rVV10 relaxed 4. Of PET-MAD's starts, 4 came from the forms that like dopants or hosts take. The others ended +0.04, +0.23 and +0.23 eV from this one.", "r²SCAN+rVV10_change_in_the_bonds_far_from_them_A": 0.01, "that_change_in_each_layer_from_the_top_A": [0.54, 0.41, 0.07, 0.02, 0.01, 0.01], "solution_energy_eV_per_La": {"r²SCAN+rVV10": -0.583, "r²SCAN": -0.464, "PBEsol": -0.362, "LDA": -0.593, "one-shot HSE06": -0.416, "methods_agree_on_the_sign": "yes"}, "change_from_the_undoped_film_in_the_top's_vacuum_over_the_bottom's_eV": {"r²SCAN+rVV10": -1.77, "r²SCAN": -1.78, "PBEsol": -1.65, "LDA": -1.66}, "the_film's_own_edges_eV": {"r²SCAN+rVV10": {"top": {"ionisation_energy": 5.34, "electron_affinity": 1.72}, "bottom": {"ionisation_energy": 7.12, "electron_affinity": 3.5}, "gap": 3.61}, "one-shot HSE06": {"top": {"ionisation_energy": 6.09, "electron_affinity": 1.27}, "bottom": {"ionisation_energy": 7.87, "electron_affinity": 3.05}, "gap": 4.81}}, "r²SCAN+rVV10_sites": [{"what": "La", "depth_under_the_top_layer_A": 1.06, "coordination": 8.0, "bond_A": 2.487, "bader_charge_e": 2.15}, {"what": "H", "depth_under_the_top_layer_A": -0.63, "distances_to_those_before_A": [2.68]}]}, "in the middle": {"search": "PET-MAD relaxed 579 starts, of which 1 left the phase, and r²SCAN+rVV10 relaxed 3. Of PET-MAD's starts, 4 came from the forms that like dopants or hosts take. The others ended +0.09 and +0.22 eV from this one.", "r²SCAN+rVV10_change_in_the_bonds_far_from_them_A": 0.03, "that_change_in_each_layer_from_the_top_A": [0.01, 0.03, 0.08, 0.18, 0.12, 0.07], "solution_energy_eV_per_La": {"r²SCAN+rVV10": 0.201, "r²SCAN": 0.292, "PBEsol": 0.09, "LDA": -0.259, "one-shot HSE06": 0.283, "methods_agree_on_the_sign": "no"}, "change_from_the_undoped_film_in_the_top's_vacuum_over_the_bottom's_eV": {"r²SCAN+rVV10": -0.09, "r²SCAN": -0.09, "PBEsol": -0.09, "LDA": -0.08}, "the_film's_own_edges_eV": {"r²SCAN+rVV10": {"top": {"ionisation_energy": 7.12, "electron_affinity": 3.31}, "bottom": {"ionisation_energy": 7.2, "electron_affinity": 3.39}, "gap": 3.81}, "one-shot HSE06": {"top": {"ionisation_energy": 7.86, "electron_affinity": 2.88}, "bottom": {"ionisation_energy": 7.95, "electron_affinity": 2.96}, "gap": 4.99}}, "r²SCAN+rVV10_sites": [{"what": "La", "depth_under_the_top_layer_A": 8.66, "coordination": 7.1, "bond_A": 2.398, "bader_charge_e": 2.16}, {"what": "H", "depth_under_the_top_layer_A": 10.29, "distances_to_those_before_A": [2.67]}]}}, "r²SCAN+rVV10_structure_with_the_dopants_in_the_top_layer": {"cell_A": [[5.263, 0.0, 0.0], [0.0, 10.068, 0.0], [0.0, 0.0, 30.6]], "fractional_positions": {"O": "0.8178 0.8552 0.7715; 0.3653 0.7163 0.7710; 0.2299 0.0001 0.7082; 0.7243 0.4866 0.7059; 0.2182 0.4795 0.7047; 0.7166 0.0144 0.7026; 0.7096 0.7525 0.6891; 0.2153 0.7462 0.6884; 0.1211 0.2074 0.6451; 0.6235 0.2867 0.6435; 0.2702 0.9740 0.6224; 0.7701 0.5224 0.6221; 0.2471 0.4760 0.6212; 0.7456 0.0206 0.6204; 0.8872 0.7900 0.6019; 0.3872 0.7064 0.6008; 0.3850 0.2077 0.5610; 0.8854 0.2894 0.5605; 0.2500 0.9761 0.5393; 0.7504 0.5213 0.5391; 0.2725 0.4757 0.5383; 0.7735 0.0213 0.5381; 0.1374 0.7093 0.5171; 0.6380 0.7880 0.5170; 0.6350 0.2890 0.4778; 0.1356 0.2085 0.4777; 0.2736 0.9757 0.4562; 0.7733 0.5219 0.4561; 0.2504 0.4765 0.4553; 0.7502 0.0211 0.4552; 0.3853 0.7084 0.4335; 0.8854 0.7894 0.4334; 0.8890 0.2926 0.3945; 0.3890 0.2048 0.3944; 0.2454 0.9737 0.3736; 0.7455 0.5238 0.3736; 0.2715 0.4763 0.3723; 0.7716 0.0213 0.3723; 0.1201 0.7072 0.3485; 0.6201 0.7903 0.3484; 0.7033 0.2530 0.3094; 0.2033 0.2444 0.3094; 0.7152 0.5114 0.2903; 0.2151 0.9861 0.2903; 0.2353 0.4970 0.2871; 0.7352 0.0005 0.2871; 0.2921 0.2071 0.2285; 0.7921 0.2904 0.2284", "H": "0.9176 0.9340 0.7663", "La": "0.9835 0.6325 0.7488", "Zr": "0.4797 0.8574 0.7319; 0.4721 0.5894 0.6677; 0.9737 0.9010 0.6660; 0.9689 0.3897 0.6626; 0.4701 0.1100 0.6613; 0.0419 0.1154 0.5808; 0.5439 0.3830 0.5807; 0.0465 0.6197 0.5798; 0.5452 0.8762 0.5794; 0.4781 0.1124 0.4981; 0.9779 0.3849 0.4979; 0.4783 0.6120 0.4965; 0.9790 0.8851 0.4964; 0.0457 0.1207 0.4150; 0.5457 0.3766 0.4150; 0.5440 0.8826 0.4137; 0.0440 0.6151 0.4137; 0.4707 0.6087 0.3314; 0.9705 0.8888 0.3314; 0.9725 0.4097 0.3282; 0.4723 0.0877 0.3282; 0.4801 0.3453 0.2605; 0.9800 0.1522 0.2605"}}, "notes_on_the_results": {"doubts": ["With the dopants in the second layer, the H has ended at the top face, so the values there include its own segregation."]}, "run_times": ["a crystal's r²SCAN+rVV10 relaxation in VASP, with steps from PET-MAD, 2 runs (12 to 24 atoms): 274 to 554 s each on 16 vCPUs (AMD EPYC).", "a search of the faces with the learned potential PET-MAD, 6 runs (72 atoms): 166 to 593 s each on 16 vCPUs (AMD EPYC, Intel Xeon).", "a film's r²SCAN+rVV10 relaxation in VASP, with steps from PET-MAD, 18 runs (72 to 73 atoms): 645 to 4,586 s each on 16 vCPUs (AMD EPYC, Intel Xeon).", "relaxations with the learned potential PET-MAD, 4 runs (72 atoms): 52 to 106 s each on 8 vCPUs (AMD EPYC, Intel Xeon).", "a search of the dopants' sites with the learned potential PET-MAD, 12 runs (73 atoms): 156 to 429 s each on 32 vCPUs (AMD EPYC, Intel Xeon).", "a search of the dopants' sites with the learned potential PET-MAD, 3 runs (73 atoms): 28 to 85 s each on 8 vCPUs (Intel Xeon).", "a film's single points in VASP, in r²SCAN+rVV10, r²SCAN, PBEsol and the LDA, with Bader's charges by critic2, 4 runs (72 to 73 atoms): 1,736 to 3,423 s each on 16 vCPUs (AMD EPYC).", "a film's one-shot HSE06 single point in VASP, after one in r²SCAN+rVV10, 4 runs (72 to 73 atoms): 1,267 to 2,021 s each on 32 vCPUs (AMD EPYC, Intel Xeon).", "a crystal's single points in VASP, in r²SCAN+rVV10, r²SCAN, PBEsol and the LDA, with Bader's charges by critic2, 2 runs (5 to 24 atoms): 186 to 323 s each on 8 vCPUs (AMD EPYC, Intel Xeon).", "a crystal's one-shot HSE06 single point in VASP, after one in r²SCAN+rVV10 (24 atoms): 269 s on 16 vCPUs (AMD EPYC).", "a crystal's r²SCAN+rVV10 relaxation in VASP, with steps from PET-MAD (5 atoms): 461 s on 8 vCPUs (AMD EPYC).", "a crystal's one-shot HSE06 single point in VASP, after one in r²SCAN+rVV10, 2 runs (5 to 12 atoms): 155 to 197 s each on 8 vCPUs (AMD EPYC).", "a crystal's single points in VASP, in r²SCAN+rVV10, r²SCAN, PBEsol and the LDA, with Bader's charges by critic2 (12 atoms): 179 s on 16 vCPUs (AMD EPYC).", "a molecule's r²SCAN+rVV10 relaxation in VASP, and its single points in the other functionals (3 atoms): 457 s on 16 vCPUs (AMD EPYC)."]}